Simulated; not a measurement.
{"formula": "Sr2OsO5(OH)", "space_group": "P1", "property": "magnetic ground state among collinear orders", "method": {"name": "r²SCAN", "program": "dft", "known_error": "On insulators without a U in our tests, it told rightly whether a magnet has a net moment or is an antiferromagnet in 124 of 135, missed measured ordered moments by 0.4 μB on average, and gave an order to 9 of 22 that really have none. Its competing phases and elements may have used any of our builds. Put on one zero, their energies agreed within 0.13 meV per atom in nine of ten, but about one magnetic run in fifty ended in another state."}, "notes": ["The moments are spins alone, and a site's is that within a sphere whose radius is about 0.4 of its atom's shortest bond. That holds only a third to three quarters of a 4d or 5d ion's spin.", "A label such as O2 counts that element's sites, in the structure's order.", "The values with spin–orbit coupling rest on a further run, with no atom moved and the spins started along c. All the others leave it out.", "The magnetic orders were compared without spin–orbit coupling, which is strong on Os, and can change which is lowest."], "caution": "Some of these results are doubtful; see the notes after them.", "values": {"magnetic_order": "antiferromagnetic", "kind_of_order_is_decided_in_this_method": true, "net_moment_μB_per_formula_unit": 0.0, "site_moments_μB": {"Os": [0.36, -0.36], "O2": [0.09, -0.09], "O3": [0.12, -0.12], "O5": [0.11, -0.11]}, "with_spin_orbit": {"sizes_of_spin_moments_μB": {"Os": 0.34}}, "without_it_on_the_same_k_points": {"sizes_of_spin_moments_μB": {"Os": 0.36}}, "list_of_orders": [{"order": "the ground state's order (spins opposed in all of the Os–Os pairs at 5.18 Å, none at 5.65 Å, all at 5.94 Å and half at 5.98 Å)", "energy_meV_per_magnetic_atom": -7.5}, {"order": "spins opposed in none of the Os–Os pairs at 5.18 Å, all at 5.65 Å, all at 5.94 Å and half at 5.98 Å", "energy_meV_per_magnetic_atom": -6.6}, {"order": "spins opposed in none of the Os–Os pairs at 5.18 Å, none at 5.65 Å, all at 5.94 Å and all at 5.98 Å", "energy_meV_per_magnetic_atom": -5.7}, {"order": "spins opposed in all of the Os–Os pairs at 5.18 Å, all at 5.65 Å, all at 5.94 Å and none at 5.98 Å", "energy_meV_per_magnetic_atom": -4.7}, {"order": "parallel spins", "energy_meV_per_magnetic_atom": 0}]}, "structure": {"cell": {"a": 5.177, "b": 5.652, "c": 5.976, "alpha": 95.21, "beta": 116.13, "gamma": 115.63}, "sites": [["Sr", "1a", 0, 0, 0], ["Sr", "1a", 0.0096, 0.5623, 0.4792], ["Os", "1a", 0.5145, 0.2772, 0.7435], ["O", "1a", 0.0338, 0.5642, 0.0799], ["O", "1a", 0.0856, 0.0508, 0.4569], ["O", "1a", 0.451, 0.9866, 0.8947], ["O", "1a", 0.4656, 0.4467, 0.981], ["O", "1a", 0.5736, 0.5652, 0.5981], ["O", "1a", 0.7354, 0.181, 0.6321], ["H", "1a", 0.2128, 0.579, 0.0555]], "relaxed_in": "r²SCAN", "starting_structure": "a calculated one from the Alexandria database"}, "ground_state": {"method": "r²SCAN", "program": "dft", "energy_above_hull_meV_per_atom": 0}, "notes_on_the_results": {"notes": ["By their coarse meshes of k-points, the list's energies can be several meV off.", "Spins are opposed in all of the Os–Os pairs at 5.18 Å and in none at 5.65 Å. The spins form alternating (100) layers, 3.9 Å apart.", "This is the lowest state found from nine collinear starts. The list's distances and energies, per Os, are from rougher runs with fewer k-points, on the structure relaxed from parallel spins. With the full k-points, and relaxed only where that promised a gain, this state lies 7.5 meV per Os below parallel spins. Relaxing this order promised next to no gain, so its structure is the one to which the parallel start relaxed. The list leaves out further states, from −4.1 up.", "Without a U, the gap in r²SCAN of a compound with moments on an open d shell can be several times too narrow."]}}